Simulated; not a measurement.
{"formula": "ZrGa2Al", "space_group": "I-4m2", "property": "electric field gradients and quadrupole couplings", "method": {"name": "r²SCAN", "program": "dft", "known_error": "In our tests on 74 crystals, 83 quadrupole couplings of various elements lay typically 10% from the measured ones, and within 25% four times in five, though small ones can be far off."}, "notes": ["The gradients are for atoms at rest. Vzz is the tensor's principal value of largest size. A coupling is the size of eQVzz/h, for the isotope's tabulated quadrupole moment Q (Stone, IAEA, INDC(NDS)-0833, 2021). A site's number counts its element's sites in the structure's order."], "caution": "Some of these results are doubtful; see the notes after them.", "values": {"sites": {"Zr": {"Vzz_1e21_V_per_m2": -2.04, "asymmetry": 0.0, "isotope": "91Zr", "quadrupole_coupling_size_MHz": 8.69, "highest_NQR_line_MHz": 2.61}, "Ga1": {"Vzz_1e21_V_per_m2": 11.5, "asymmetry": 0.0, "isotope": "69Ga", "quadrupole_coupling_size_MHz": 47.4, "highest_NQR_line_MHz": 23.7}, "Ga2": {"Vzz_1e21_V_per_m2": -1.73, "asymmetry": 0.0, "isotope": "69Ga", "quadrupole_coupling_size_MHz": 7.15, "highest_NQR_line_MHz": 3.58}, "Al": {"Vzz_1e21_V_per_m2": -1.41, "asymmetry": 0.0, "Vzz_axis": "along c", "isotope": "27Al", "quadrupole_coupling_size_MHz": 5.0, "highest_NQR_line_MHz": 1.5}}}, "structure": {"cell": {"a": 3.888, "c": 9.136}, "sites": [["Zr", "2a", 0, 0, 0], ["Ga", "2b", 0, 0, 0.5], ["Ga", "2c", 0, 0.5, 0.25], ["Al", "2d", 0, 0.5, 0.75]], "relaxed_in": "r²SCAN", "starting_structure": "a calculated one from the Alexandria database"}, "ground_state": {"method": "r²SCAN", "program": "dft", "energy_above_hull_meV_per_atom": 28, "magnetic_order": "none"}, "notes_on_the_results": {"notes": ["By Löwdin's projections, Al's p orbital along the axis of Vzz holds 0.77 electrons, and the two across it 0.65 each on average. These counts move charge from anions to cations, so they compare only between sites with like neighbours, and to about 0.03 electron. In our tests an imbalance of under 0.2 electron followed the gradient poorly.", "At Zr, Ga1 and Ga2, a coarser mesh of k-points may change the gradient by up to a quarter, or by 0.04 × 10²¹ V/m² where it is small.", "The remaining notes are on the crystal's structure and ground state.", "The crystal lies 28 meV per atom above another structure of this formula, one from our own calculations in space group I4/mmm."]}, "run_times": {"this_property": ["r²SCAN single point with electric field gradients (4 atoms, 16,200 k-points): 27 s on 16 vCPUs (AMD EPYC).", "r²SCAN single point with electric field gradients (4 atoms, 5,400 k-points): 36 s on 4 vCPUs (AMD EPYC).", "r²SCAN single point (4 atoms, 3,200 k-points): 24 s on 4 vCPUs (AMD EPYC).", "Together these used 11 vCPU-minutes."]}}